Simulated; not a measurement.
{"formula": "Fe2Zn", "space_group": "P-3m1", "property": "magnetic ground state among collinear orders", "method": {"name": "r²SCAN", "program": "dft", "known_error": "On metals of V to Ni other than oxides and halides in our tests, it told rightly whether a magnet has a net moment or is an antiferromagnet in 82 of 96, made strong magnets' net moments 14% too large on average, and gave moments to 13 of 22 that have no magnetic order. Its competing phases and elements may have used one too. Put on one zero, their energies agreed within 0.13 meV per atom in nine of ten, but about one magnetic run in fifty ended in another state."}, "notes": ["The moments are spins alone, and a site's is that within a sphere whose radius is about 0.4 of its atom's shortest bond.", "Moments that are too large can reverse the polarisation's sign, as they do in iron.", "r²SCAN puts the magnetic metals Cr, Fe and Co too low in energy beside many of their compounds, so one that has been made can seem unstable, most of all where that element is among its competing phases.", "In our tests r²SCAN made most magnetic metals' net moments too large, a few by over half. A weak moment can be several times too large, and even a large one may not be real."], "caution": "Some of these results are doubtful; see the notes after them.", "values": {"magnetic_order": "ferromagnetic", "kind_of_order_is_decided_in_this_method": true, "net_moment_μB_per_formula_unit": 4.76, "magnetisation_T": 1.53, "site_moments_μB": {"Fe": 2.57, "Zn": -0.08}, "spin_polarisation_at_fermi_level_percent": -30, "list_of_orders": [{"order": "parallel spins", "energy_meV_per_magnetic_atom": 0}, {"order": "spins opposed in 1/3 of the Fe–Fe pairs at 2.46 Å and none at 2.49 Å", "energy_meV_per_magnetic_atom": 79}, {"order": "spins opposed in none of the Fe–Fe pairs at 2.46 Å and half at 2.49 Å", "energy_meV_per_magnetic_atom": 90}, {"order": "spins opposed in 1/6 of the Fe–Fe pairs at 2.46 Å and half at 2.49 Å", "energy_meV_per_magnetic_atom": 131}, {"order": "spins opposed in all of the Fe–Fe pairs at 2.46 Å and none at 2.49 Å", "energy_meV_per_magnetic_atom": 379}]}, "structure": {"cell": {"a": 4.097, "c": 2.491}, "sites": [["Fe", "2d", "1/3", "2/3", 0.3612], ["Zn", "1a", 0, 0, 0]], "relaxed_in": "r²SCAN", "starting_structure": "a calculated one from the Alexandria database"}, "ground_state": {"method": "r²SCAN", "program": "dft", "energy_above_hull_meV_per_atom": 46}, "notes_on_the_results": {"notes": ["By their coarse meshes of k-points, the list's energies can be several meV off.", "The polarisation is averaged over about 0.1 eV, and is negative since it favours the minority spin.", "This is the lowest state found from 12 collinear starts. The list's distances and energies, per Fe, are from rougher runs with fewer k-points, on the structure relaxed from parallel spins. With the two compared states relaxed and with the full k-points, the best other state lies 66 meV per Fe higher. The list leaves out further states, from +201 up."]}}